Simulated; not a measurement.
{"formula": "CuAlSe2", "space_group": "I-42d", "property": "relaxed structure and ground state", "method": {"name": "r²SCAN+D3", "program": "dft", "in_general": "The crystal is relaxed with density functional theory in a plane-wave PAW code, using r²SCAN+D3, with spin. That is r²SCAN, a meta-GGA functional, with the D3(BJ) correction for dispersion forces. DFT starts from a learned potential's guess (PET-MAD or PET-OMat) where that lies near the starting structure, and from the starting structure too where the guess goes far. A few collinear magnetic orders are tried wherever a moment survives, and the relaxation keeps the starting symmetry unless such an order lowers it. All this is at 0 K, for perfectly ordered crystals, without zero-point energy, spin–orbit coupling or a Hubbard U. D3 adds an attraction between pairs of atoms, whose strength goes by their elements and their numbers of neighbours. It is used with Becke–Johnson damping and without its three-body term. D4 has one, but its pair terms differ too, since they depend on charges and have other fitted numbers. In the binding between layers, chains or molecules, that difference outweighed the triples in about half of 38 crystals that we compared. For some elements the pairs' strength can change abruptly with the number of neighbours, which put steps of up to 75 meV per atom in the energies of their measured crystals as we scaled the cells. Such steps turned up with Cr, Mn, Fe, Co, Ni, Ge, Mo, Tc, Ru, Pd, In, Sn, W, Re, Tl and Pb, though seldom with some of them."}, "values": {"volume_Å3_per_atom": 21.26, "density_g_per_cm3": 4.85, "formation_energy_eV_per_atom": -0.729, "band_gap_eV": 1.59, "least_direct_gap_eV": 1.59, "magnetic_order": "none"}, "structure": {"cell": {"a": 5.562, "c": 10.996}, "sites": [["Cu", "4a", 0, 0, 0], ["Al", "4b", 0, 0, 0.5], ["Se", "8d", 0.2519, 0.25, 0.125]], "relaxed_in": "r²SCAN+D3", "starting_structure": "a measured one from the Crystallography Open Database", "before_relaxation": {"space_group": "I-42d", "cell": {"a": 5.617, "c": 10.922}, "sites": [["Cu", "4a", 0, 0, 0], ["Al", "4b", 0, 0, 0.5], ["Se", "8d", 0.26, 0.25, 0.125]]}}, "measured": ["Measured at an unlisted temperature: a = 5.617 Å and c = 10.922 Å (Hahn et al., Zeitschrift für anorganische und allgemeine Chemie 271, 153, 1953; COD 1542202). The relaxed volume is 1.3% smaller. In the measured cell, the relaxed fractional coordinates put every atom within 0.05 Å of its measured place."], "notes_on_the_results": {"notes": ["Relaxed CuAlSe₂: space group I-42d, 8 atoms in the primitive cell, 21.26 Å³ per atom, 4.85 g/cm³", "Neighbours: Cu has 4 Se at 2.41 Å [CuSe₄ tetrahedron]. Al has 4 Se at 2.39 Å [AlSe₄ tetrahedron]. Se has 2 Al at 2.39 Å and 2 Cu at 2.41 Å. The shortest Cu–Cu distance is 3.91 Å, Cu–Al 3.91 Å and Al–Al 3.91 Å.", "Formation energy: −0.729 eV per atom, from fcc Cu (space group Fm-3m), fcc Al (space group Fm-3m) and trigonal Se (space group P3_121).", "Magnetism: no moments survive from a start with parallel spins.", "Band gap (r²SCAN+D3): 1.59 eV, direct, at Γ."]}, "run_times": {"this_calculation": ["r²SCAN+D3 single point, 2 runs (8 atoms): 9 s (245 k-points) and 16 s (75 k-points, spin-polarised) on 4 vCPUs.", "r²SCAN+D3 relaxation (8 atoms, 75 k-points, 5 steps): 32 s on 4 vCPUs (Intel Xeon).", "r²SCAN+D3 single point with band energies, 2 runs (8 atoms, 75 k-points): 7 s (bands at 3 k-points) and 15 s (bands at 61 k-points) on 4 vCPUs (Intel Xeon).", "s-dftd3, D3 dispersion energies at several volumes (8 atoms): 1 s on 4 vCPUs (AMD EPYC).", "Together these used 5.3 vCPU-minutes."]}}